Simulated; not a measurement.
{"formula": "CuAlTeSe", "space_group": "I-42d", "property": "random alloy", "of": {"alloy": "CuAl(Te1-xSex)2", "x": 0.5}, "method": {"name": "r²SCAN+rVV10 on a special quasirandom cell of 96 atoms, at 0 K and without the entropy of mixing; the gap is HSE06's without spin–orbit coupling, self-consistent on one k-point, plus what a dense mesh adds in the end members, and with degenerate band edges averaged", "program": "The DFT code, and icet 4.0 for the arrangement", "known_error": "In our tests on 14 alloys of tetrahedral semiconductors, the gap (with spin–orbit coupling, where that was calculated) was on average 0.2 eV narrower than the measured one (mostly at low temperature); outside the nitrides the bowing was on average 0.1 eV off, and usually too small; and six alloys' interaction parameters lay on average 0.03 eV from those fitted to phase diagrams, usually above."}, "notes": ["A point with no name holds a band edge of an end member, and in the alloy may lie on a valley's slope.", "The distances are means over each shared site's 4 nearest atoms.", "The formation energy is relative to fcc Cu, fcc Al, trigonal Te and trigonal Se.", "Coordinates of k are in the reciprocal axes of the conventional cell."], "values": {"band_gap_eV": 2.06, "band_gap_with_spin_orbit_eV": 1.98, "gap_type": "direct", "valence_top_at": "Γ", "conduction_bottom_at": "Γ", "gaps_to_the_conduction_edge_at_other_points_eV": {"near k = (0.06, 0, 1)": 2.46}, "bowing_at_this_x_eV": 0.96, "end_members_gaps_in_this_structure_eV": {"CuAlTe2": 2.27, "CuAlSe2": 2.33}, "mixing_energy_meV_per_atom": 20.6, "interaction_parameter_eV_per_shared_site": 0.165, "formation_energy_eV_per_atom": -0.547, "density_g_per_cm3": 5.12, "volume_Å3_per_atom": 24.09, "volume_above_vegards_law_percent": 0.0, "mean_nearest_neighbour_distances_Å": {"Cu–Te": 2.55, "Cu–Se": 2.43, "Al–Te": 2.61, "Al–Se": 2.43}}, "structure": {"cell": {"a": 5.795, "c": 11.479}, "sites": [["Cu", "4a", 0, 0, 0], ["Al", "4b", 0, 0, 0.5], [{"Te": 0.5, "Se": 0.5}, "8d", 0.2464, 0.25, 0.125]], "relaxed_in": "r²SCAN+rVV10", "starting_structure": "one between the relaxed CuAlTe2 and CuAlSe2, both begun in the structure of CuAlTe2, which is a calculated one from the Materials Project"}, "ground_state": {"method": "r²SCAN+rVV10", "program": "dft", "energy_above_hull_meV_per_atom": 21}, "notes_on_the_results": {"notes": ["The gap with spin–orbit coupling is HSE06's, less the 0.08 eV that the coupling takes from r²SCAN+rVV10's gap in this cell.", "The structure is the supercell's average, in CuAlTe2's symmetry, and the atoms lie up to 0.26 Å from its sites. A learned potential took the relaxation's first steps, and DFT finished it."]}, "run_times": {"this_property": ["r²SCAN+rVV10 single point, 7 runs (8 atoms): from 4 s (32 k-points) to 15 s (245 k-points) on 4 vCPUs (AMD EPYC), summing to 71 s.", "r²SCAN+rVV10 relaxation, 2 runs (8 atoms, 75 k-points, 5 steps): 21 s each on 4 vCPUs (AMD EPYC).", "r²SCAN+rVV10 relaxation (96 atoms, 2×2×2 k-mesh, 4 steps): 2.4 min on 16 vCPUs (AMD EPYC).", "r²SCAN+rVV10 single point with band energies, 6 runs (8 atoms): from 8 s (75 k-points, bands at 30 k-points) to 17 s (75 k-points, bands at 38 k-points) on 4 vCPUs (AMD EPYC), summing to 61 s.", "r²SCAN+rVV10 single point with band energies (96 atoms, 1 k-point, bands at 5 k-points): 71 s on 16 vCPUs (AMD EPYC).", "r²SCAN+rVV10+SOC single point with band energies, 3 runs (8 atoms): from 21 s (12 k-points, bands at 3 k-points) to 31 s (32 k-points, bands at 9 k-points) on 4 vCPUs (AMD EPYC), summing to 74 s.", "r²SCAN+rVV10+SOC single point with band energies, 2 runs: 13 s (8 atoms, 32 k-points, with a search for the band edges over many further k-points) and 2.5 min (96 atoms, 1 k-point, bands at 1 k-point) on 16 vCPUs (AMD EPYC).", "The learned potential PET-MAD, first guess at the structure, which DFT may not use (8 atoms): 10 s on 4 vCPUs (Intel Xeon).", "The learned potential PET-MAD, relaxations of the shaken end members, with the choice of their supercell (96 atoms): 40 s on 4 vCPUs (Intel Xeon).", "HSE06 single point with band energies, 4 runs (8 atoms, bands at 3 k-points): from 25 s (12 k-points) to 43 s (75 k-points) on 16 vCPUs (AMD EPYC), summing to 2.4 min.", "icet and the learned potential PET-MAD, search for a special quasirandom structure, and its relaxation to start DFT from (96 atoms): 29 s on 4 vCPUs (Intel Xeon).", "HSE06 single point with unfolded bands (96 atoms, 1 k-point, bands at 2 k-points): 30 min on 32 vCPUs (AMD EPYC).", "Together these used 19 vCPU-hours.", "Of these, the runs added for a random alloy's supercell (methods run: r²SCAN+rVV10, a learned potential, HSE06, r²SCAN+rVV10+SOC) used 18 vCPU-hours.", "A calculation may also rest on runs that weren't added for it.", "Its runs, timed or not, include those on its pure end members."]}}